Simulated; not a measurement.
{"formula": "TiTaP", "space_group": "Pnma", "property": "orbital make-up of the electronic states", "method": {"name": "r²SCAN, with Löwdin's projections of the states", "program": "our DFT code", "known_error": "In our tests on 61 crystals, our DFT code and VASP agreed within 0.05 eV on a centre and 1 point on a share nine times in ten, but another choice of orbitals often changes a share by 10 to 60% of itself, and typically moves a centre by 0.1 eV, or by 0.3 for an early metal's d and 0.7 for a metal's p."}, "notes": ["Our DFT code projects the states on free atoms' orbitals, made orthogonal by Löwdin's method, and our own script averages over energy, so counts and shares are approximate.", "A shell's centre is the mean energy of the middle 80% of its filled states, over all its element's atoms, and its marks are the means around their 10% and 90% points. Its count includes its share of the bonds, so a formally empty shell has one too.", "Energies are from the Fermi level, and states are counted down to −17 eV. A shell may have gaps between its marks, so its centre is a mean and needn't be a level. Weight in a distant band can pull a mark far out, and the centre too.", "Densities of states are of both spins, and are converged to about 5%, except beside narrow peaks and in dips. Those at the Fermi level are averaged over about 0.1 eV, so beside a steep edge they take in its tail.", "The rest of the states lies in shells that aren't named, such as most elements' outer s, or in no orbital, as between the atoms. Most metals' empty p shells aren't projected on, so their neighbours' counts and shares take in part of that weight.", "These states are calculated without spin–orbit coupling, which would split Ta 5d."], "structure": {"cell": {"a": 6.601, "b": 3.429, "c": 8.15}, "sites": [["Ti", "4c", 0.0323, 0.25, 0.1691], ["Ta", "4c", 0.1457, 0.25, 0.5613], ["P", "4c", 0.2575, 0.25, 0.8549]], "relaxed_in": "r²SCAN", "starting_structure": "a calculated one from the Open Quantum Materials Database"}, "values": {"filled_shells": {"Ti 3d": {"electrons_per_atom": 3.0, "centre_eV": -2.14, "lower_mark_eV": -5.7, "upper_mark_eV": -0.5}, "Ta 5d": {"electrons_per_atom": 4.3, "centre_eV": -2.94, "lower_mark_eV": -7.3, "upper_mark_eV": -1.1}, "P 3p": {"electrons_per_atom": 3.7, "centre_eV": -5.06, "lower_mark_eV": -6.7, "upper_mark_eV": -2.8}}, "states_at_the_fermi_level_per_eV_per_atom": 0.47, "mean_states_per_eV_per_atom_in_ranges_from_the_fermi_level": {"−1.5 to 0 eV": 0.5, "−0.3 to 0 eV": 0.38, "0 to 0.3 eV": 0.5, "0 to 1.5 eV": 0.75}, "shares_at_the_fermi_level_percent": {"Ti 3d": 58, "Ta 5d": 29, "P 3p": 5, "the rest": 7}, "states_at_the_fermi_level_per_eV_per_atom_of_its_element": {"Ti 3d": 0.82, "Ta 5d": 0.41, "P 3p": 0.074}}, "ground_state": {"method": "r²SCAN", "program": "our DFT code", "energy_above_hull_meV_per_atom": 1, "magnetic_order": "none"}, "notes_on_the_results": {"notes": ["Within 1.5 eV of the Fermi level the density of states, per eV and atom and averaged over about 0.1 eV, is highest (1.31) at the lower end of that range. Within 1.5 eV of the Fermi level it is lowest (0.23) at −0.50 eV."]}, "run_times": {"this_property": ["Our DFT code, r²SCAN single point with density of states (12 atoms, 300 k-points, 1,520-point k-mesh for the density of states): 32 s on 16 vCPUs (AMD EPYC)."]}}